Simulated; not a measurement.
{"material": "amorphous Ge₁₆Sb₁₆Se₆₈", "family": "infrared chalcogenide glasses", "design": {"base": "Se", "second": "Sb", "second_percent": 16, "third": "Ge", "third_percent": 16, "fourth": null, "fourth_percent": 0}, "nominal_atomic_percent": {"Ge": 16.0, "Sb": 16.0, "Se": 68.0}, "method": "One cell of this glass, which learned potentials quenched from the melt and DFT then relaxed. One cell's values scatter about the glass's. The melts were cooled under a load, which was chosen to bring six trial glasses near their measured densities. So fast a quench leaves more disorder than a real glass has, and the composition may really crystallise or unmix. VASP then calculated the cells in r²SCAN+rVV10 at one k-point, without spin. A cell counts as relaxed if no force is over 0.15 eV/Å. A learned potential proposes how the ions follow a strain or a field, and directions in which it slides are pinned. That can leave one cell's modulus a fifth too high. The moduli are Voigt's averages, an upper bound. Neighbours are counted within 0.4 Å of the sum of their covalent radii but not across four-membered rings, and their means are over the atoms. The mean bond length averages each kind of bond's median. The formation energy is from the elements' crystals and molecules, whose runs had their own cutoff and k-meshes, with no correction. The electrons' responses are plain r²SCAN's. The spectrum is of independent electrons on a finer mesh, with the empty bands raised by HSE06's shift. Tauc's line is fitted where α is 100,000 to 400,000 per cm. The index is at 1550 nm, from that spectrum alone. The index leaves out the defects' absorption, below the Tauc gap or under 0.25 eV in r²SCAN. A nearly gapless cell's index can be a fifth from the others'.", "check_against_measurements": {"summary": "Against measurements on chalcogenide films and glasses, this method's mean error, and its root-mean-square error in a change, were: density 3% low and 4% (32 cases, and 1 with no value); Young's modulus 14% low and 20% (32 cases); index 7% high and 11% (18 cases); dielectric constant κ 4% high and 24% (8 cases, and 2 with no value); Tauc gap 22% low and 29% (27 cases). Over amorphous materials of all sorts, they were 1% high and 2% for 50 bond lengths, and 1% high and 13% for 53 coordination numbers. Between like materials the Tauc gap did no better than predicting no change. There were too few cases to judge dielectric constant κ. No formation energy or thermal conductivity was compared.", "properties": {"density": {"bar": "met", "least_change_taken_as_resolved": "10%"}, "Young's modulus": {"bar": "missed, with an error in a change of 20%, against a bar of 13% and 44% for predicting no change", "least_change_taken_as_resolved": "22%"}, "refractive index": {"bar": "missed, with an error in a change of 11%, against a bar of 3.5% and 22% for predicting no change", "least_change_taken_as_resolved": "13%"}, "mean bond length": {"bar": "missed, with an error in a change of 2.7% among films, against a bar of 2% and 22% for predicting no change", "least_change_taken_as_resolved": "4%"}, "mean coordination number": {"bar": "missed, with an error in a change of 13% (15% among films), against a bar of 10% and 69% for predicting no change", "least_change_taken_as_resolved": "17%"}}, "failed": {"Tauc gap, between like materials": "an error in a change of 29%, against a bar of 9% and 24% for predicting no change"}}, "atoms_in_the_cell": {"Ge": 16, "Sb": 16, "Se": 68}, "density_g_per_cm3": 4.564, "youngs_modulus_gpa": 15.258, "mean_coordination": 2.52, "mean_bond_length_angstrom": 2.477, "formation_energy_ev_per_atom": -0.165, "bulk_modulus_gpa": 12.574, "shear_modulus_gpa": 5.879, "failures": [], "structure_from_the_learned_potential": {"cubic_cell_side_angstrom": 14.572, "positions_angstrom": {"Ge": [[3.992, 7.565, 0.797], [0.008, 2.873, 5.471], [9.92, 12.883, 11.168], [2.207, 11.254, 9.631], [7.974, 8.23, 7.086], [1.196, 6.424, 2.561], [8.88, 0.051, 8.456], [11.436, 8.176, 5.792], [10.808, 10.367, 12.755], [4.779, 8.725, 8.919], [6.979, 7.593, 10.547], [4.202, 2.57, 12.873], [14.433, 8.661, 5.194], [11.937, 13.11, 1.969], [7.014, 13.959, 6.134], [4.714, 14.464, 0.642]], "Sb": [[8.677, 13.251, 3.14], [0.569, 2.774, 10.592], [13.422, 13.901, 5.66], [10.573, 7.127, 14.346], [8.173, 4.745, 1.904], [3.463, 0.143, 9.7], [7.651, 13.142, 14.257], [7.625, 4.294, 12.467], [11.513, 4.724, 3.993], [13.952, 8.47, 12.803], [0.353, 13.575, 0.161], [6.75, 2.981, 5.768], [1.679, 5.722, 13.204], [5.107, 6.668, 5.206], [11.723, 4.33, 8.909], [11.654, 2.39, 12.049]], "Se": [[3.242, 5.502, 1.741], [1.723, 11.754, 13.177], [7.52, 11.487, 1.697], [3.014, 1.498, 0.031], [13.116, 6.691, 0.076], [8.932, 7.798, 9.218], [10.744, 5.951, 6.173], [0.806, 8.491, 1.468], [9.12, 0.576, 6.169], [2.525, 4.908, 7.515], [8.929, 1.994, 9.843], [9.36, 3.69, 8.131], [1.298, 6.754, 4.904], [11.736, 8.599, 11.44], [6.713, 13.664, 8.481], [9.406, 3.867, 14.309], [1.091, 3.12, 3.365], [7.58, 6.92, 12.713], [0.103, 12.216, 4.112], [14.344, 4.566, 2.053], [5.938, 9.509, 6.962], [5.472, 0.824, 5.051], [10.9, 12.002, 3.79], [12.562, 8.559, 3.729], [12.542, 1.876, 9.589], [13.573, 0.082, 2.673], [6.869, 0.781, 0.939], [5.861, 9.686, 10.782], [5.046, 12.714, 13.709], [10.517, 12.988, 8.885], [7.538, 6.202, 5.916], [13.257, 8.589, 7.267], [9.787, 6.784, 2.288], [13.939, 12.797, 8.051], [2.971, 9.145, 2.237], [2.197, 12.297, 1.505], [10.541, 9.668, 0.402], [5.131, 4.269, 4.164], [5.623, 4.023, 14.113], [13.319, 11.598, 0.686], [14.085, 2.868, 12.955], [5.614, 3.123, 8.191], [11.001, 4.814, 11.391], [6.308, 7.753, 1.263], [1.707, 12.793, 7.886], [3.432, 7.665, 13.089], [5.258, 6.447, 9.367], [4.148, 12.27, 10.454], [12.242, 2.699, 5.612], [7.19, 11.941, 5.044], [8.57, 0.095, 11.777], [3.402, 2.645, 7.792], [10.253, 14.282, 0.837], [0.279, 4.389, 7.338], [2.966, 4.127, 11.51], [0.432, 11.208, 11.234], [1.017, 0.828, 6.014], [0.375, 6.703, 11.168], [9.498, 3.167, 3.48], [5.929, 8.541, 3.438], [5.338, 1.255, 11.323], [8.729, 10.889, 11.766], [11.867, 12.466, 12.462], [2.47, 9.048, 8.726], [1.326, 10.508, 5.209], [9.559, 9.632, 5.978], [1.389, 0.403, 11.197], [3.598, 13.789, 2.64]]}}, "structure_relaxed_by_dft": {"cubic_cell_side_angstrom": 14.558, "positions_angstrom": {"Ge": [[3.972, 7.513, 0.709], [14.415, 2.907, 5.678], [9.855, 12.877, 11.366], [2.24, 11.147, 9.675], [8.007, 8.194, 6.953], [1.209, 6.335, 2.593], [8.75, 0.049, 8.479], [11.436, 8.152, 5.69], [10.685, 10.348, 13.003], [4.807, 8.649, 8.822], [7.094, 7.593, 10.396], [4.211, 2.644, 12.737], [14.427, 8.747, 5.05], [12.061, 13.143, 1.952], [6.997, 13.911, 6.06], [4.756, 0.107, 0.66]], "Sb": [[8.839, 13.418, 3.214], [0.565, 2.633, 10.52], [13.369, 13.807, 5.86], [10.406, 7.121, 14.534], [8.02, 4.678, 1.936], [3.473, 0.069, 9.625], [7.732, 13.414, 14.327], [7.695, 4.353, 12.384], [11.42, 4.684, 3.892], [13.724, 8.335, 12.944], [0.478, 13.491, 0.057], [6.765, 2.97, 5.765], [1.647, 5.677, 13.158], [5.191, 6.664, 5.088], [11.77, 4.215, 8.988], [11.69, 2.384, 12.188]], "Se": [[3.262, 5.459, 1.718], [1.814, 11.62, 13.174], [7.483, 11.779, 1.763], [3.026, 1.621, 14.507], [12.932, 6.5, 0.169], [9.049, 7.868, 9.07], [10.926, 5.884, 6.173], [0.757, 8.346, 1.366], [9.132, 0.502, 6.191], [2.548, 4.828, 7.175], [8.609, 2.139, 9.689], [9.37, 3.678, 8.1], [1.374, 6.875, 4.9], [11.438, 8.531, 11.649], [6.633, 13.52, 8.4], [9.388, 3.956, 14.324], [1.17, 3.054, 3.69], [7.674, 6.968, 12.586], [0.195, 12.456, 4.09], [14.42, 4.369, 2.239], [5.923, 9.409, 6.8], [5.504, 0.815, 4.974], [10.971, 12.035, 3.748], [12.55, 8.454, 3.602], [12.387, 1.743, 9.69], [13.586, 0.237, 2.578], [6.923, 1.074, 0.9], [5.977, 9.689, 10.588], [5.207, 12.895, 13.716], [10.414, 13.04, 9.091], [7.632, 6.152, 5.792], [13.232, 8.741, 7.122], [9.572, 6.752, 2.467], [13.98, 12.452, 8.017], [2.886, 9.13, 2.068], [2.375, 12.354, 1.461], [10.513, 9.678, 0.672], [5.225, 4.226, 4.059], [5.597, 4.175, 13.921], [13.401, 11.571, 0.729], [14.143, 2.824, 12.944], [5.557, 3.049, 8.143], [10.989, 4.774, 11.431], [6.306, 7.734, 1.146], [1.774, 12.61, 7.859], [3.403, 7.601, 12.983], [5.399, 6.379, 9.232], [4.16, 12.203, 10.49], [12.103, 2.629, 5.494], [7.29, 11.902, 4.926], [8.589, 0.166, 12.093], [3.333, 2.588, 7.709], [10.312, 14.34, 0.81], [0.25, 4.576, 7.387], [2.853, 4.11, 11.364], [0.448, 11.102, 11.264], [0.679, 0.941, 6.657], [0.206, 6.68, 11.229], [9.398, 3.084, 3.449], [5.951, 8.558, 3.316], [5.347, 1.283, 11.242], [8.545, 11.012, 12.163], [11.85, 12.382, 12.548], [2.486, 8.907, 8.809], [1.355, 10.559, 4.975], [9.538, 9.582, 5.769], [1.392, 0.282, 11.132], [3.624, 13.961, 2.637]]}}, "run_times": ["melt and quench on a learned NEP in LAMMPS, and an anneal on PET-MAD-S 1.6, 6 runs (100 atoms): 683 to 1,050 s each on 4 vCPUs (AMD EPYC, Intel Xeon).", "r²SCAN+rVV10 relaxation in VASP, 6 runs (100 atoms): 631 to 5,001 s each on 16 vCPUs (AMD EPYC, Intel Xeon).", "r²SCAN response to a field in VASP, with no result: 101 s on 16 vCPUs (AMD EPYC).", "r²SCAN+rVV10 elastic constants in VASP, 6 runs (100 atoms): 902 to 1,855 s each on 16 vCPUs (AMD EPYC, Intel Xeon).", "HSE06 levels in VASP, 4 runs (100 atoms): 187 to 274 s each on 16 vCPUs (AMD EPYC).", "r²SCAN optical spectrum in VASP, 4 runs (100 atoms): 440 to 1,017 s each on 16 vCPUs (AMD EPYC, Intel Xeon).", "r²SCAN response to a field in VASP, 3 runs (100 atoms): 1,419 to 2,109 s each on 16 vCPUs (AMD EPYC).", "r²SCAN+rVV10 force constants in VASP, 3 runs (100 atoms): 590 to 809 s each on 16 vCPUs (AMD EPYC)."]}